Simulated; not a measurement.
{"formula": "ReO2F3", "space_group": "P2_1/c", "property": "Seebeck coefficient against doping and temperature", "of": {"carriers": "electrons"}, "method": {"name": "Boltzmann equation at a constant relaxation time, on r²SCAN's bands with spin–orbit coupling and without rVV10", "program": "The DFT code and BoltzTraP2 26.3.1", "known_error": "In our only tests with gaps over 1 eV in r²SCAN, on three oxides and TiCoSb, whose gaps reach 2.2 eV, it fell short of all 14 measured coefficients, typically by a third. Our checks add no k-points between the lines that a note describes, so a value can occasionally be off by several times what they show, above all where many bands cross near an edge, as in a supercell."}, "notes": ["Each mass is that of one parabolic band with as many electrons and the same conductivity or Seebeck coefficient.", "The values without an axis are for grains of all orientations side by side. In so low a symmetry the axes are the conductivity's principal ones, which are found anew at each doping and temperature.", "While one sign of carrier conducts, the coefficient depends on how the relaxation time changes with energy, and not on its length. The second set of values has scattering in proportion to the density of states, which in doped crystals missed measurements by more, nearly always falling short, and sometimes had the wrong sign.", "Doping only moves the Fermi level in the static crystal's bands, which is crude at 10²¹ per cm³. Phonon drag and polarons are left out, and whether the crystal can be so doped or so heated isn't calculated.", "The remaining notes are on the crystal's structure and ground state.", "The gap of a halide in r²SCAN+rVV10 is typically 25 to 35% too narrow, by our tests.", "With spin–orbit coupling a gap in r²SCAN+rVV10 is usually too narrow, so it needn't be nearer the real one than the gap without."], "caution": "Some of these results are doubtful; see the notes after them.", "structure": {"cell": {"a": 5.363, "b": 4.817, "c": 12.336, "beta": 99.04}, "sites": [["Re", "4e", 0.1813, 0.2208, 0.3682], ["O", "4e", 0.2444, 0.0882, 0.9826], ["O", "4e", 0.3432, 0.5716, 0.9024], ["F", "4e", 0.0445, 0.0408, 0.2125], ["F", "4e", 0.1332, 0.6002, 0.1098], ["F", "4e", 0.4038, 0.1199, 0.7883]], "relaxed_in": "r²SCAN+rVV10", "starting_structure": "a calculated one from the Materials Project"}, "values": {"net_doping_per_cm3": [1e+18, 1e+19, 1e+20, 1e+21], "seebeck_coefficient_microvolt_per_K": {"300 K": [-806, -608, -409, -210], "600 K": [-852, -654, -456, -256], "900 K": [-878, -680, -482, -282]}, "seebeck_coefficient_with_scattering_by_density_of_states_microvolt_per_K": {"300 K": [-793, -595, -397, -203], "600 K": [-861, -662, -464, -266], "900 K": [-891, -692, -494, -296]}, "seebeck_coefficient_by_axis_microvolt_per_K": {"best conducting": {"300 K": [-807, -608, -410, -209], "600 K": [-850, -651, -453, -253], "900 K": [-875, -676, -478, -278]}, "second": {"300 K": [-811, -612, -414, -218], "600 K": [-862, -664, -465, -266], "900 K": [-890, -691, -493, -294]}, "third": {"300 K": [-794, -596, -398, -201], "600 K": [-847, -648, -450, -251], "900 K": [-873, -674, -476, -277]}}, "conductivity_over_relaxation_time_1e18_per_ohm_m_s": {"300 K": [0.0009, 0.009, 0.089, 0.82], "600 K": [0.00053, 0.0053, 0.053, 0.5], "900 K": [0.0004, 0.004, 0.039, 0.38]}, "conductivity_over_relaxation_time_by_axis_1e18_per_ohm_m_s": {"best conducting": {"300 K": [0.0017, 0.017, 0.17, 1.6], "600 K": [0.001, 0.01, 0.1, 0.95], "900 K": [0.00074, 0.0074, 0.073, 0.71]}, "second": {"300 K": [0.00064, 0.0064, 0.064, 0.59], "600 K": [0.00041, 0.0041, 0.041, 0.39], "900 K": [0.00032, 0.0032, 0.032, 0.31]}, "third": {"300 K": [0.00033, 0.0033, 0.033, 0.29], "600 K": [0.00018, 0.0018, 0.018, 0.17], "900 K": [0.00013, 0.0013, 0.013, 0.13]}}, "fermi_level_above_the_conduction_band_bottom_eV": {"300 K": [-0.2, -0.14, -0.08, -0.02], "600 K": [-0.44, -0.32, -0.2, -0.08], "900 K": [-0.7, -0.52, -0.34, -0.16]}, "conductivity_mass_in_electron_masses": {"300 K": [31, 31, 32, 34], "600 K": [53, 53, 53, 56], "900 K": [71, 71, 71, 74]}, "seebeck_mass_in_electron_masses": {"300 K": [11, 11, 11, 10], "600 K": [8.1, 8.1, 8.0, 7.7], "900 K": [6.6, 6.6, 6.5, 6.4]}, "highest_power_factor_over_relaxation_time_1e10_W_per_m_K2_s": {"300 K": 3.6, "600 K": 3.3, "900 K": 3.0}, "doping_at_that_power_factor_per_cm3": {"300 K": 1e+21, "600 K": 1e+21, "900 K": 1e+21}, "seebeck_coefficient_at_that_power_factor_microvolt_per_K": {"300 K": -210, "600 K": -256, "900 K": -282}, "gap_of_these_bands_eV": 3.94}, "ground_state": {"method": "r²SCAN+rVV10", "program": "dft", "energy_above_hull_meV_per_atom": 0, "magnetic_order": "none"}, "notes_on_the_results": {"notes": ["The electrons are so heavy that they may hop rather than move in bands, which the calculation assumes.", "The bands have a gap of 3.94 eV, against a gap of 4.10 eV without spin–orbit coupling.", "The sums count the calculated bands' states within 1.2 eV of the band edges, with BoltzTraP2's limit on the Fermi function's argument (fd._FD_XMAX) set to 60. For the second set, our script finds the mean squared velocity at each energy in bins of 0.005 meV, on up to eight randomly shifted k-meshes.", "BoltzTraP2 interpolated the bands from 582 k-points that symmetry leaves distinct, and misses further points near the edges by about 2 meV. The crystal's lattice planes lie up to 12.2 Å apart, so each k-point near a band edge was put on a line of 16 across the zone, at right angles to those planes. As a check, the sums were repeated with lines of half as many, and with a Fourier series that is smoother from one line to the next, each time with other random shifts. That changes the given tables of Seebeck coefficients and conductivities by 3% or less, with a coefficient's size taken as at least 86 μV/K and at most 500.", "The highest power factor is sought among the dopings of 10¹⁷ to 10²¹ per cm³ that give the coefficient the carriers' own sign, and leave the Fermi level within 0.5 eV of the gap. At 300, 600 and 900 K it is still rising at one of those limits."]}, "run_times": {"this_property": ["r²SCAN single point (24 atoms, 32 k-points): 14 s on 4 vCPUs (AMD EPYC).", "r²SCAN single point (24 atoms, 120 k-points): 15 s on 16 vCPUs (AMD EPYC).", "r²SCAN single point with band energies, 2 runs (24 atoms, 32 k-points): 10 s (bands at 53 k-points) and 14 s (bands at 95 k-points) on 16 vCPUs (AMD EPYC).", "r²SCAN single point with band energies (24 atoms, 32 k-points, bands at 15 k-points): 19 s on 4 vCPUs (AMD EPYC).", "r²SCAN+SOC single point with band energies, 2 runs (24 atoms, 32 k-points): 25 s (bands at 39 k-points) and 25 s (bands at 40 k-points) on 16 vCPUs (AMD EPYC).", "r²SCAN+SOC single point with band energies, 3 runs (24 atoms, 32 k-points, bands at 183 k-points): 2.7 to 3.3 min each on 16 vCPUs (Intel Xeon), summing to 9.1 min.", "BoltzTraP2, band interpolation and Boltzmann transport, 3 runs (24 atoms, 25 bands): from 31 s to 63 s (both of those: 582 irreducible k-points) on 4 vCPUs (AMD EPYC), summing to 2.3 min.", "Together these used 3.0 vCPU-hours."]}}